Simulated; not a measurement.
{"formula": "LaHCl2", "space_group": "P6_3/mmc", "property": "effective masses", "method": {"name": "r²SCAN+rVV10 without spin–orbit coupling or phonons, as the bare bands' conductivity masses, averaged over each edge's carriers at 300 K", "program": "The DFT code and BoltzTraP2 26.3.1"}, "notes": ["A carrier's mass is the harmonic mean over directions.", "The distance to the next band is the least at one k-point, among the states within 0.1 eV of the edge.", "Coordinates of k are in the reciprocal axes of the conventional cell.", "The remaining notes are on the crystal's structure and ground state.", "The gap of a halide in r²SCAN+rVV10 is typically 25 to 35% too narrow, by our tests."], "caution": "Some of these results are doubtful; see the notes after them.", "structure": {"cell": {"a": 4.033, "c": 12.839}, "sites": [["La", "2b", 0, 0, 0.25], ["H", "2c", "1/3", "2/3", 0.25], ["Cl", "4f", "1/3", "2/3", 0.6116]], "relaxed_in": "r²SCAN+rVV10", "starting_structure": "a calculated one, made by putting other elements into a structure from the Materials Project or the Crystallography Open Database and relaxing it with the learned potential PET-OMat"}, "values": {"electron_mass_mₑ": 3.6, "electron_masses_by_direction_mₑ": {"in the ab plane": 2.8, "along c": 9.2}, "electron_density_of_states_mass_mₑ": 5.1, "effective_density_of_conduction_states_at_300_K_per_cm3": 2.9e+20, "conduction_bottom_at": "K", "distance_to_the_next_conduction_band_eV": 0.0, "hole_mass_mₑ": 4.7, "hole_masses_by_direction_mₑ": {"in the ab plane": 4.5, "along c": 5.1}, "hole_density_of_states_mass_mₑ": 12, "effective_density_of_valence_states_at_300_K_per_cm3": 1.1e+21, "valence_top_at": "near k = (0.2, 0, 0)", "distance_to_the_next_valence_band_eV": 0.0}, "ground_state": {"method": "r²SCAN+rVV10", "program": "dft", "energy_above_hull_meV_per_atom": 0, "magnetic_order": "none"}, "notes_on_the_results": {"notes": ["HSE06 puts the conduction bottom at Γ, so the electrons' masses may differ from these.", "HSE06 puts the valence top at Γ, so the holes' masses may differ from these."], "on_the_method": {"known_error": "We have no test on bands as narrow as its electrons' and holes', whose masses depend strongly on the functional, and whose real carriers often hop as small polarons."}}, "run_times": {"this_property": ["r²SCAN+rVV10 single point with band energies, 4 runs (8 atoms, 72 k-points): from 4 s (bands at 29 k-points) to 7 s (bands at 42 k-points) on 4 vCPUs (AMD EPYC), summing to 23 s.", "r²SCAN+rVV10 single point with band energies, 3 runs (8 atoms, 72 k-points): from 5 s to 8 s (both of those: bands at 320 k-points) on 16 vCPUs (AMD EPYC), summing to 20 s.", "BoltzTraP2, band interpolation and Boltzmann transport (8 atoms, 12 bands, 276 irreducible k-points): 45 s on 4 vCPUs (Intel Xeon).", "Together these used 9.9 vCPU-minutes."]}}